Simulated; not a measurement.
{"formula": "Li2PaUO6", "space_group": "R-3", "property": "band gap", "method": {"name": "HSE06, without phonons or spin–orbit coupling", "program": "dft", "known_error": "We have no test on such magnets, and in our tests on four magnetic dioxides of actinides HSE06 missed the measured gap by 0.3 eV on average."}, "notes": ["Spin–orbit coupling, which is left out, splits a partly filled f shell, and may change this gap markedly.", "Coordinates of k are in the reciprocal axes of the conventional cell.", "The remaining notes are on the crystal's structure and ground state.", "Few compounds of Pa have been made, so a missing competing phase is likelier than usual.", "A partly filled 5f shell has several states in r²SCAN, and a calculation can end in one that is up to 0.1 eV per atom above the lowest, with another gap and another ranking of the magnetic orders.", "The ground state's moments on uranium are the spins alone, without the orbital moments that spin–orbit coupling brings. The real moments on uranium, and their order, may be quite different, or they may vanish.", "r²SCAN puts the filled 5f levels of uranium too high and the empty ones too low, so the real gap may be much wider than r²SCAN's, as it was by 1.5 to 2 eV in our tests of three dioxides.", "r²SCAN can choose the wrong magnetic order, or give one to a crystal that really has none."], "caution": "The crystal's structure or ground state is in some doubt; see the notes after the results.", "values": {"band_gap_eV": 3.83, "gap_type": "direct", "valence_top_at": "Γ", "conduction_bottom_at": "Γ", "least_direct_gap_eV": 3.83, "band_gap_with_spin_orbit_eV": null}, "structure": {"cell": {"a": 5.429, "c": 15.277}, "sites": [["Li", "6c", 0, 0, 0.2273], ["Pa", "3a", 0, 0, 0], ["U", "3b", 0, 0, 0.5], ["O", "18f", 0.0045, 0.3554, 0.7533]], "relaxed_in": "r²SCAN", "starting_structure": "a calculated one from the Alexandria database"}, "ground_state": {"method": "r²SCAN", "program": "dft", "energy_above_hull_meV_per_atom": 22, "band_gap_eV": 1.66, "band_gap_with_spin_orbit_eV": 1.36, "magnetic_order": "ferromagnetic", "kind_of_order_is_decided_in_this_method": false}, "notes_on_the_results": {"notes": ["Both edges belong to the majority spin.", "The valence bands are as high at the zone-boundary point k = (0, 0, 1.5), to within 0.01 eV.", "HSE06 with spin–orbit coupling isn't set up here for magnets. The change that the coupling makes in r²SCAN would leave a gap of 3.53 eV, but what it does to this partly filled shell there needn't hold in HSE06.", "The remaining notes are on the crystal's structure and ground state.", "The magnetic order is undecided, since the lowest states are too close to rank with confidence.", "The gap depends on the order: in r²SCAN and on the same k-points, another state, with opposed spins and no net moment, has a gap that is 0.09 eV wider."]}, "run_times": {"this_property": ["HSE06 single point, 2 runs (10 atoms, 4×4×4 k-mesh, spin-polarised): 39 to 44 s each on 16 vCPUs (AMD EPYC).", "PBEsol+U single point, 2 runs (10 atoms, 25 k-points, spin-polarised): 5 to 6 s each on 4 vCPUs (AMD EPYC).", "PBEsol+U search for the lowest filling of the orbitals (10 atoms, 25 k-points, spin-polarised, light settings): 30 s on 4 vCPUs (AMD EPYC).", "Together these used 25 vCPU-minutes."]}}